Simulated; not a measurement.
{"formula": "Ba5Nb4O15", "space_group": "P-3m1", "property": "the electronic and static permittivities, Born charges and optical vibrations at Γ", "method": {"name": "the dielectric response, starting from the crystal as relaxed in r²SCAN+rVV10", "program": "our DFT code", "run_in": "r²SCAN+rVV10", "as_run": ["Our DFT code calculated the response to a field by perturbation theory in r²SCAN, and the vibrations at Γ from displacements in r²SCAN+rVV10, for the relaxed crystal."], "by_quantity": ["birefringence: r²SCAN, of the electrons alone, at long wavelengths; in size", "electronic permittivity: r²SCAN", "refractive index: r²SCAN, of the electrons alone, at long wavelengths"], "in_general": "Perturbation theory gives the electronic permittivity and, except in most magnets, the Born charges. Where it can't take the ground state's functional, another stands in. Harmonic vibrations give the ions' part. Against measurements, r²SCAN's electronic permittivity was typically 5% off (HSE06's 2%), at worst 31% high or 66% low, and the top frequency 3%. Across 120 crystals, r²SCAN's static permittivity was typically 4% off below 20, and 21% above. Our DFT code gives the electrons' response and force constants. A repeat uses VASP. Our own scripts take slopes where runs give only forces or Berry phases, impose symmetry and sum rules, find the modes, and apply Gonze and Lee's formulas."}, "notes": ["Our DFT code calculated the response to a field by perturbation theory in r²SCAN, and the vibrations at Γ from displacements in r²SCAN+rVV10, for the relaxed crystal."], "values": {"electronic_permittivity": "4.67 (in r²SCAN)", "static_permittivity": 54.5, "refractive_index": "2.161 (in r²SCAN)", "birefringence": "0.129 (in r²SCAN)", "lowest_optical_vibration_at_Γ_in_cm⁻¹": 71, "highest_vibration_at_Γ_without_the_longitudinal_shift_in_cm⁻¹": 854, "highest_vibration_at_Γ_with_the_longitudinal_shift_in_cm⁻¹": 859}, "structure": {"cell": {"a": 5.79, "c": 11.756}, "sites": [["Ba", "1a", 0, 0, 0], ["Ba", "2d", "1/3", "2/3", 0.2089], ["Ba", "2d", "1/3", "2/3", 0.5714], ["Nb", "2c", 0, 0, 0.3178], ["Nb", "2d", "1/3", "2/3", 0.8946], ["O", "3e", 0.5, 0, 0], ["O", "6i", 0.1642, 0.8358, 0.388], ["O", "6i", 0.1692, 0.8308, 0.8075]], "relaxed_in": "r²SCAN+rVV10", "starting_structure": "a measured one from the Crystallography Open Database"}, "notes_on_the_results": {"notes": ["Electronic permittivity ε∞, with the ions held: 4.85 in the plane of a and b and 4.30 along c, with a mean of 4.67. Well below the gap and above the vibrations, the mean gives a refractive index of 2.161, and the birefringence is 0.129, with the lower index for a field along c.", "Born charges in e, as means over directions, with their range over an element's sites: Ba +2.63 to +3.13, Nb +5.79 to +7.23, O −3.01 to −2.42.", "Static permittivity, with the ions free and the cell held: 71.5 in the plane of a and b and 20.4 along c, with a mean of 54.5. Of the 49.8 that the ions add to the mean, 26.4 comes from the vibration at 124 cm⁻¹ (kinetic energy 74% O and 25% Ba), 10.0 from that at 71 cm⁻¹ (76% Ba and 15% O) and 5.01 from that at 196 cm⁻¹ (67% Nb and 25% O). The polar vibrations' mean frequency, weighted by what each adds and taken over inverse squares, is 110 cm⁻¹.", "Optical vibrations at Γ, without the longitudinal shift, run from 71 to 854 cm⁻¹, and number 69. The lowest one's kinetic energy is 76% Ba and 15% O, and the highest one's 96% O. With the field that a long polar wave brings, the highest frequency in any direction is 859 cm⁻¹."]}, "run_times": {"this_calculation": ["Our DFT code, r²SCAN+rVV10 finite-difference Γ-point phonons with their ground state (24 atoms, 36 k-points): 8.9 min on 16 vCPUs (AMD EPYC).", "Our DFT code, r²SCAN DFPT permittivity and Born charges with their ground state (24 atoms, 36 k-points, 48-point k-mesh for the field's response in a reduced basis): 3.0 min on 16 vCPUs (Intel Xeon).", "Together these used 3.2 vCPU-hours."]}}